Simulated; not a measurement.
{"formula": "In2AsP", "space_group": "I-42d", "property": "dielectric response", "method": {"name": "r²SCAN perturbation theory for the field, and r²SCAN+rVV10 finite displacements for the vibrations, at 0 K", "program": "dft", "known_error": "In our tests against measurements, in r²SCAN, electronic permittivities of main-group and closed-shell compounds were typically 4% too high (65 crystals), and static ones under 20 were 4% off (85, mostly measured at room temperature)."}, "notes": ["In our tests on crystals that have gaps under 1.5 eV and no Pb or Bi, the electronic permittivity was up to 40% off.", "The indices and the reflectance, at normal incidence, hold well below the gap and above the vibrations, and the polarisability is by Clausius and Mossotti's relation. A single permittivity is a mean over directions, and the single index and the reflectance follow from the mean electronic permittivity. The principal indices are listed lowest first, and the birefringence is their spread.", "Tensors have x along a and y in the plane of a and b, and a Born tensor is that of the atom at its site's listed position, with a row for each direction of the field.", "The listed frequencies are harmonic, at Γ and transverse, with each degenerate set given once. Stability away from Γ wasn't calculated.", "The static permittivity is for a cell that keeps its shape, so it leaves out any part from a piezoelectric strain."], "caution": "Some of these results are doubtful; see the notes after them.", "values": {"static_permittivity": 13.9, "electronic_permittivity": 11.0, "ionic_permittivity": 2.91, "refractive_index": 3.32, "principal_refractive_indices": [3.318, 3.318, 3.322], "birefringence": 0.004, "reflectance_below_the_gap": 0.288, "electronic_polarisability_Å3_per_formula_unit": 19.7, "static_permittivity_tensor": [[13.9, 0, 0], [0, 13.9, 0], [0, 0, 13.9]], "electronic_permittivity_tensor": [[11.0, 0, 0], [0, 11.0, 0], [0, 0, 11.0]], "born_charges_e": [{"site": "In", "mean": 2.58, "tensor": [[2.58, 0, 0], [0, 2.58, 0.04], [0, 0.09, 2.57]]}, {"site": "As", "mean": -2.36, "tensor": [[-2.38, -0.01, 0], [0.01, -2.38, 0], [0, 0, -2.32]]}, {"site": "P", "mean": -2.79, "tensor": [[-2.78, 0, 0], [0, -2.78, 0], [0, 0, -2.83]]}], "infrared_active_frequencies_cm-1": [57, 74, 87, 204, 216, 223, 299, 310, 324], "permittivity_that_each_adds": [0.0, 0.01, 0.01, 0.39, 0.5, 0.57, 0.73, 0.47, 0.24], "other_optical_frequencies_cm-1": [86, 153, 153, 175, 212, 321], "highest_polar_longitudinal_frequency_cm-1": 334}, "structure": {"cell": {"a": 5.984, "c": 11.958}, "sites": [["In", "8d", 0.2606, 0.25, 0.125], ["As", "4a", 0, 0, 0], ["P", "4b", 0, 0, 0.5]], "relaxed_in": "r²SCAN+rVV10", "starting_structure": "a calculated one from the Alexandria database"}, "ground_state": {"method": "r²SCAN+rVV10", "program": "dft", "energy_above_hull_meV_per_atom": 2, "magnetic_order": "none"}, "notes_on_the_results": {"notes": ["The least direct gap is only 0.59 eV in r²SCAN, whose gaps are usually too narrow, so the electronic permittivity and the figures that follow from it may be too large. In our tests r²SCAN's ε∞ was 7% above measurement in GaAs, but 29% in Cu₂O, whose band edge has d states.", "Of the 2.91 that the ions add to the mean permittivity, 0.73 comes from the vibration at 299 cm⁻¹ (kinetic energy 89% P and 11% In), 0.57 from that at 223 cm⁻¹ (70% As and 29% In) and 0.50 from that at 216 cm⁻¹ (65% As and 35% In). The lowest vibration that adds 0.1 or more is at 204 cm⁻¹ (79% As and 18% In), and adds 0.39. The polar vibrations' mean frequency, weighted by what each adds and taken over inverse squares, is 249 cm⁻¹. That leaves out those under 204 cm⁻¹, which together add only 0.02.", "The lowest optical vibration's kinetic energy is 75% In and 21% As, and the highest one's 86% P and 12% In.", "The remaining notes are on the crystal's structure and ground state.", "At its size, the gap in r²SCAN+rVV10 is typically 20 to 40% too narrow, by our tests, and can be under half the real one."]}, "run_times": {"this_property": ["r²SCAN+rVV10 finite-difference Γ-point phonons with their ground state (8 atoms, 200 k-points): 59 s on 16 vCPUs (AMD EPYC).", "r²SCAN DFPT permittivity and Born charges with their ground state (8 atoms, 200 k-points, further k-points of its own for the field's response): 31 s on 16 vCPUs (AMD EPYC).", "Together these used 24 vCPU-minutes."]}}